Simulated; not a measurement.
{"formula": "V2RhPt", "space_group": "P4/mmm", "property": "altermagnetism and spin splitting", "method": {"name": "r²SCAN", "program": "The DFT code and BoltzTraP2 26.3.1", "known_error": "Its classing of a given order agreed with a second analysis for all 137 antiferromagnets in our tests, and r²SCAN overstated the largest splitting by 40% in the one metal that we set against photoemission (Yang et al., arXiv:2405.12575)."}, "notes": ["In the calculated order, spins are opposed in all of the V–V pairs at 2.71 Å and in none at 3.76 Å. The real crystal's pattern can be another.", "The remaining notes are on the crystal's structure and ground state.", "r²SCAN can give a metal moments that are too large, or that the real one lacks, and can choose the wrong order."], "structure": {"cell": {"a": 3.837, "c": 3.756}, "sites": [["V", "2e", 0, 0.5, 0.5], ["Rh", "1a", 0, 0, 0], ["Pt", "1c", 0.5, 0.5, 0]], "relaxed_in": "r²SCAN", "starting_structure": "a calculated one from the Alexandria database"}, "values": {"is_altermagnet": true, "largest_spin_moment_within_a_sphere_μB": 0.79, "wave_type": "d", "mean_splitting_in_the_top_1_eV_of_filled_states_eV": 0.045, "mean_splitting_in_the_bottom_1_eV_of_empty_states_eV": 0.029, "largest_splitting_in_those_filled_states_eV": 0.373, "largest_spin_polarisation_of_a_current_percent": null, "is_clearly_below_other_sorts_of_order": null, "best_other_order_less_best_altermagnet_meV_per_magnetic_atom": 5.6}, "ground_state": {"method": "r²SCAN", "program": "dft", "energy_above_hull_meV_per_atom": 16, "magnetic_order": "antiferromagnetic"}, "notes_on_the_results": {"notes": ["It is an altermagnet, of d-wave type. No translation or inversion takes one spin's atoms to the other's, but a fourfold rotation does. So the two spins' bands are split, with a sign that changes across two surfaces through Γ. Of the orders that were searched, the best that isn't an altermagnet lies 5.6 meV per V higher. That compares the best order of each sort on the structure and k-points of the search's rougher runs, and so leaves out what each gains by relaxing. An order that alternates from cell to cell is no altermagnet. For each of the 5 distinct ways to double the cell, the one that is most like this order was also run, with no atom moved from this order's own relaxed structure. The lowest of those, which alternates across the (001) planes, lies 6.7 meV per V higher. The energy that is given for the best other order counts the lowest of the doubled cells too.", "The splittings leave out spin–orbit coupling, and are between each band and the same band of the other spin at its k-point. A mean splitting is over a mesh of 1,009 k-points that is skewed to keep off the planes where symmetry allows no splitting. The largest splitting found in the top 1 eV of the filled states is 0.37 eV, between −0.36 and +0.01 eV from the Fermi level, at a point near k = (0.5, 0.37, 0.48). Bands are paired in order of energy, which understates a splitting where they cross. By BoltzTraP2, at 300 K and with one relaxation time for both spins, a current is polarised by 3% at most, which is less than the k-mesh resolves. Here k is in the reciprocal axes of the conventional cell."]}, "run_times": {"this_property": ["r²SCAN single point with band energies (4 atoms, 3,744 k-points, bands at 504 k-points, spin-polarised): 18 s on 16 vCPUs (AMD EPYC).", "BoltzTraP2, band interpolation and Boltzmann transport for one spin (4 atoms, 6 bands, 559 irreducible k-points): 4 s on 16 vCPUs (AMD EPYC).", "r²SCAN single point, 10 runs (spin-polarised): from 14 s (4 atoms, 768 k-points) to 65 s (8 atoms, 384 k-points) on 4 vCPUs (AMD EPYC), summing to 5.6 min.", "Together these used 28 vCPU-minutes."]}}